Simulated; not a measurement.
{"material": "amorphous SiO₂/largely crystalline HfO₂ with an oxide layer of 50% Dy and 50% Pa", "family": "dipole layers between amorphous silica and largely crystalline hafnia", "design": {"dopant": "Dy", "codopant": "Pa", "share": 50}, "added_cations_1e14_per_cm2": {"Dy": 3.63, "Pa": 3.63}, "method": "Learned potentials made this structure. NEP89 quenched the two films, and PET-MAD relaxed them, and then, with every mass set to 25 u, melted the middle of the stack at 5000 K, held it at 3200 K for 4.5 ps, cooled it to 1400 K in 9 ps and then to 100 K, and relaxed it. r²SCAN in our DFT code at 500 eV (PAW, Γ point, dipole correction) then relaxed it for up to 12 steps, towards 0.12 eV/Å. Atoms tagged 0 stayed where the potentials put them, and those tagged 2 moved as one body. The undoped stacks' and crystalline oxides' values were calculated beforehand in our DFT code, with the same PAW files. A threshold shift is the vacuum step of a blank, which is the same stack with a layer of HfO₂, less this stack's. The learned potential is poor for open 4f shells, so it melted Y in place of Dy, and only the DFT relaxation tells the two apart. There Dy is trivalent, with its 4f electrons held in the core, so their levels are left out of the gap.", "check_against_measurements": "This method missed its check: for six elements, differences between mean shifts were 0.32 V off, where 0.25 was allowed and predicting no change gives 0.44. That supports a large change's direction, and not its size. The other quantities are unchecked. Measured with Dy alone, in other stacks: about −0.25 V from a 1 nm cap, of which an unknown share reached the interface (Van Elshocht et al., Journal of Vacuum Science and Technology B 27, 209, 2009). No measured shift was compared for Pa.", "limits": "There is no silicon channel, gate metal or fixed charge, and the layer was put at the interface by hand. The potentials have no explicit long-range electrostatics. PET-MAD's energies favour large dipoles more than r²SCAN's do, so it probably exaggerates differences between layers. The slab's free faces can set its gap. The melt's height is fixed by an assumed volume for each oxide, which the added thickness mostly repeats.", "note": "This is one small glass. Its step scatters from glass to glass by 0.6 to 1.2 V, depending on the layer, so only the mean of many is a prediction. A state's shares are as our DFT code divides it among the atoms, and another division would give other shares.", "caution": "Some of these results are doubtful; see the notes after them.", "zero_of_the_shifts": "The blank only adds HfO₂ to HfO₂, which should shift nothing, yet its vacuum step lies 0.26 ± 0.05 V from that of the stack with no layer, for an unknown cause. So the zero of these shifts is unsure by about that much, and those from the blank were mostly more negative than the measured ones. This layer's mean shift is negative from the blank and positive from the stack with no layer, so the calculation doesn't show which way it moves a threshold.", "threshold_shift_of_all_cells_V": {"mean": -0.192, "standard_error": 0.068, "cells": 128, "mean_from_the_stack_with_no_layer": 0.073}, "r2SCAN": {"vacuum_step_hafnia_less_silica_eV": -0.242, "slab_gap_eV": 2.809, "highest_filled_state_shares": {"Si": 0.03, "O": 0.95, "Hf": 0.0, "Pa": 0.0, "Dy": 0.01}, "lowest_empty_state_shares": {"Si": 0.0, "O": 0.16, "Hf": 0.03, "Pa": 0.81, "Dy": 0.0}, "threshold_shift_V": -0.154, "largest_force_left_eV_per_angstrom": 0.069, "dopants": {"Dy": {"effective_coordination_number": 5.52, "oxygen_bond_angstrom": 2.267, "share_of_its_oxygens_on_Si": 0.58, "share_of_its_oxygens_on_Hf": 0.37}, "Pa": {"effective_coordination_number": 5.15, "oxygen_bond_angstrom": 2.166, "share_of_its_oxygens_on_Si": 0.35, "share_of_its_oxygens_on_Hf": 0.57}}, "Si_O_Si_bridges": 38, "oxygens_on_one_Si": 20, "O_O_bonds": 0}, "structure_from_the_learned_potentials": {"cell_angstrom": [10.5, 10.5, 31.0], "elements": "Si O O Si Si Si Si O O Si Si O Si O O O O O O Si O O Si O O O O Si O Si O Si O O O O O O Si O O O Si O Si O Si Si O Si O Si Si O O Si O O O O O O O Si O Si O O O O O O O O O O Hf O O O O O O Hf Hf O Hf Hf Hf Hf O Hf O O Hf Hf Hf O O O O O O Hf Hf O O O O O O O Hf O O Hf O O O O O Hf O Hf O O O O O O O Hf O Hf O Hf Hf O O O Hf O Hf Hf Pa O Pa O O O O Dy Dy O O O O O Pa O O O Dy Dy Pa O O O", "tags": "111001111100101010001101100110101000101010111000011100101001101101110101111211211211111112111211211121221121112122111221211122121221121121112211111111111111111111111111", "positions_angstrom": [[5.619, 1.64, 14.29], [4.123, 3.829, 11.06], [2.826, 9.044, 13.763], [3.596, 3.694, 6.87], [5.059, 10.08, 8.69], [8.873, 3.047, 12.044], [9.53, 6.848, 15.382], [9.741, 9.491, 12.096], [2.035, 9.534, 11.158], [2.107, 5.029, 13.068], [6.963, 6.134, 8.457], [6.933, 4.547, 8.748], [10.093, 0.465, 11.482], [4.485, 0.013, 5.479], [3.007, 8.288, 16.402], [4.47, 0.942, 7.994], [2.57, 4.408, 16.004], [0.477, 1.61, 8.137], [4.698, 9.013, 7.542], [1.615, 8.083, 7.329], [7.937, 5.542, 20.888], [10.306, 5.837, 9.607], [4.222, 6.594, 6.823], [10.108, 3.669, 11.197], [7.619, 3.508, 11.108], [10.227, 4.294, 7.479], [6.672, 10.283, 8.856], [3.178, 0.142, 10.866], [7.699, 2.942, 17.849], [5.058, 1.201, 6.476], [9.341, 5.096, 18.764], [3.952, 9.093, 6.078], [9.982, 0.145, 9.922], [4.401, 7.62, 5.542], [2.312, 8.982, 6.12], [0.42, 6.954, 7.256], [1.829, 6.435, 13.872], [8.428, 6.353, 7.755], [4.152, 2.843, 9.773], [5.656, 6.439, 7.565], [1.563, 5.433, 11.547], [4.059, 3.789, 8.417], [4.926, 4.189, 12.426], [3.112, 1.6, 10.081], [7.086, 3.185, 9.618], [4.502, 2.638, 6.026], [7.608, 0.792, 7.957], [0.862, 3.185, 7.954], [8.03, 2.126, 8.829], [6.105, 6.86, 11.432], [0.394, 10.322, 17.128], [0.595, 4.68, 10.466], [9.959, 5.845, 7.995], [2.048, 3.235, 6.854], [6.831, 8.054, 12.363], [10.395, 0.1, 8.391], [6.769, 6.851, 9.935], [1.39, 3.783, 9.381], [3.802, 5.15, 6.221], [4.573, 7.428, 11.536], [4.371, 9.8, 10.088], [8.996, 0.065, 7.528], [5.027, 3.335, 17.401], [6.549, 3.276, 16.695], [0.916, 9.347, 8.13], [10.409, 9.454, 15.869], [5.704, 2.364, 9.786], [5.558, 2.883, 13.204], [6.688, 1.162, 6.641], [1.306, 3.748, 13.588], [2.917, 7.122, 7.738], [8.986, 3.539, 13.557], [1.37, 0.801, 21.369], [1.553, 3.386, 20.846], [9.19, 7.57, 21.76], [6.774, 0.322, 25.521], [0.747, 4.311, 19.135], [5.962, 4.904, 19.488], [8.704, 6.099, 23.88], [6.049, 6.316, 22.554], [10.198, 5.398, 15.534], [9.968, 4.058, 23.139], [0.816, 8.536, 20.912], [9.728, 1.647, 17.558], [7.776, 8.922, 17.643], [4.49, 6.048, 17.036], [0.442, 9.822, 19.322], [4.118, 4.976, 18.739], [0.162, 2.398, 22.073], [5.302, 5.899, 24.39], [3.397, 5.413, 20.624], [5.538, 2.338, 22.503], [6.767, 4.694, 15.986], [3.615, 9.49, 24.348], [6.046, 6.731, 20.545], [10.373, 5.996, 22.612], [7.641, 7.677, 23.174], [4.165, 2.93, 21.09], [4.434, 7.316, 19.401], [8.754, 9.546, 15.843], [6.687, 4.9, 25.364], [3.701, 4.795, 13.307], [0.407, 7.6, 23.644], [5.534, 9.941, 24.33], [2.392, 7.3, 20.285], [2.024, 5.901, 18.381], [7.448, 2.765, 23.431], [3.352, 7.855, 21.913], [6.5, 2.079, 15.591], [2.254, 8.922, 18.996], [2.026, 2.562, 23.265], [0.507, 5.954, 20.554], [2.779, 0.634, 23.093], [6.1, 7.969, 24.5], [9.675, 8.359, 18.564], [9.205, 6.822, 19.784], [2.756, 3.405, 18.695], [6.42, 0.354, 22.713], [4.66, 4.186, 23.367], [9.324, 10.238, 20.85], [3.548, 6.63, 24.892], [2.966, 4.185, 22.255], [9.4, 7.479, 13.893], [10.393, 3.455, 15.019], [8.583, 9.356, 23.792], [9.927, 0.89, 23.235], [3.58, 0.864, 18.263], [8.939, 2.486, 25.47], [6.771, 8.528, 21.423], [1.875, 5.725, 22.858], [4.495, 1.376, 23.917], [2.79, 1.635, 20.079], [0.229, 7.818, 16.08], [8.216, 1.014, 24.351], [0.902, 1.307, 18.956], [10.272, 9.366, 22.541], [8.341, 4.141, 24.565], [6.847, 2.236, 20.73], [3.903, 0.499, 21.404], [6.2, 9.878, 18.933], [2.498, 7.757, 23.648], [1.493, 9.689, 23.396], [7.85, 3.861, 19.743], [6.114, 6.593, 15.979], [4.717, 8.876, 13.109], [9.385, 1.858, 15.696], [7.236, 0.054, 20.56], [8.819, 1.392, 11.986], [7.351, 7.402, 19.047], [0.874, 1.203, 12.07], [4.092, 1.426, 14.908], [8.236, 9.415, 13.585], [0.974, 8.258, 12.722], [6.215, 0.175, 13.792], [0.298, 3.387, 17.379], [8.151, 7.064, 16.24], [1.491, 1.931, 15.493], [0.45, 9.856, 14.41], [3.059, 2.38, 16.737], [3.881, 0.453, 12.316], [5.103, 7.221, 14.434], [6.019, 8.506, 16.737], [2.119, 0.798, 13.718], [4.242, 9.167, 18.051], [2.407, 6.474, 16.121], [6.027, 5.375, 12.134], [8.531, 0.228, 18.466], [9.57, 2.968, 20.362]]}, "structure_after_r2SCAN": {"cell_angstrom": [10.5, 10.5, 31.0], "elements": "Si O O Si Si Si Si O O Si Si O Si O O O O O O Si O O Si O O O O Si O Si O Si O O O O O O Si O O O Si O Si O Si Si O Si O Si Si O O Si O O O O O O O Si O Si O O O O O O O O O O Hf O O O O O O Hf Hf O Hf Hf Hf Hf O Hf O O Hf Hf Hf O O O O O O Hf Hf O O O O O O O Hf O O Hf O O O O O Hf O Hf O O O O O O O Hf O Hf O Hf Hf O O O Hf O Hf Hf Pa O Pa O O O O Dy Dy O O O O O Pa O O O Dy Dy Pa O O O", "tags": "111001111100101010001101100110101000101010111000011100101001101101110101111211211211111112111211211121221121112122111221211122121221121121112211111111111111111111111111", "positions_angstrom": [[5.505, 1.812, 14.311], [4.125, 3.91, 11.045], [2.774, 9.224, 13.735], [3.596, 3.694, 6.87], [5.059, 10.08, 8.69], [8.852, 3.158, 12.047], [9.356, 7.08, 15.388], [9.693, 9.604, 12.102], [2.055, 9.572, 11.123], [2.061, 5.169, 13.057], [6.963, 6.134, 8.457], [6.933, 4.547, 8.748], [10.058, 0.562, 11.468], [4.485, 0.013, 5.479], [2.806, 8.553, 16.397], [4.47, 0.942, 7.994], [2.363, 4.668, 16.039], [0.477, 1.61, 8.137], [4.698, 9.013, 7.542], [1.615, 8.083, 7.329], [7.773, 5.875, 20.858], [10.301, 5.853, 9.598], [4.222, 6.594, 6.823], [10.105, 3.711, 11.188], [7.596, 3.564, 11.101], [10.227, 4.294, 7.479], [6.672, 10.283, 8.856], [3.111, 0.261, 10.825], [7.54, 3.268, 17.817], [5.058, 1.201, 6.476], [9.163, 5.445, 18.717], [3.952, 9.093, 6.078], [9.965, 0.184, 9.92], [4.401, 7.62, 5.542], [2.312, 8.982, 6.12], [0.42, 6.954, 7.256], [1.74, 6.575, 13.85], [8.428, 6.353, 7.755], [4.158, 2.896, 9.782], [5.656, 6.439, 7.565], [1.566, 5.488, 11.512], [4.059, 3.789, 8.417], [4.894, 4.331, 12.411], [3.067, 1.688, 10.023], [7.081, 3.19, 9.618], [4.502, 2.638, 6.026], [7.608, 0.792, 7.957], [0.862, 3.185, 7.954], [8.03, 2.126, 8.829], [6.08, 6.967, 11.392], [0.184, 10.596, 17.12], [0.602, 4.707, 10.452], [9.959, 5.845, 7.995], [2.048, 3.235, 6.854], [6.764, 8.232, 12.248], [10.395, 0.1, 8.391], [6.768, 6.888, 9.911], [1.39, 3.783, 9.381], [3.802, 5.15, 6.221], [4.538, 7.514, 11.458], [4.376, 9.914, 10.123], [8.996, 0.065, 7.528], [4.88, 3.644, 17.377], [6.393, 3.561, 16.659], [0.916, 9.347, 8.13], [10.24, 9.715, 15.857], [5.695, 2.376, 9.809], [5.5, 3.034, 13.21], [6.688, 1.162, 6.641], [1.269, 3.887, 13.596], [2.917, 7.122, 7.738], [8.955, 3.718, 13.535], [1.23, 1.163, 21.353], [1.43, 3.722, 20.828], [9.033, 7.908, 21.733], [6.63, 0.683, 25.49], [0.545, 4.592, 19.133], [5.824, 5.268, 19.413], [8.56, 6.459, 23.849], [5.908, 6.672, 22.517], [10.073, 5.654, 15.524], [9.824, 4.419, 23.108], [0.654, 8.859, 20.89], [9.562, 1.949, 17.556], [7.6, 9.229, 17.627], [4.283, 6.341, 16.959], [0.282, 10.134, 19.299], [3.967, 5.289, 18.705], [0.029, 2.763, 22.067], [5.158, 6.259, 24.359], [3.282, 5.76, 20.598], [5.394, 2.706, 22.486], [6.572, 4.964, 15.906], [3.47, 9.851, 24.317], [5.866, 7.089, 20.52], [10.226, 6.356, 22.594], [7.496, 8.037, 23.143], [4.033, 3.288, 21.058], [4.264, 7.644, 19.343], [8.594, 9.802, 15.773], [6.542, 5.261, 25.333], [3.664, 4.961, 13.271], [0.262, 7.96, 23.613], [5.39, 10.302, 24.299], [2.233, 7.624, 20.264], [1.857, 6.218, 18.36], [7.304, 3.126, 23.4], [3.208, 8.201, 21.874], [6.354, 2.302, 15.622], [2.094, 9.257, 18.986], [1.882, 2.922, 23.234], [0.347, 6.268, 20.524], [2.634, 0.994, 23.062], [5.956, 8.33, 24.469], [9.507, 8.681, 18.538], [9.052, 7.152, 19.768], [2.601, 3.714, 18.667], [6.275, 0.715, 22.682], [4.516, 4.546, 23.336], [9.165, 10.582, 20.831], [3.404, 6.991, 24.861], [2.827, 4.547, 22.227], [9.263, 7.684, 13.89], [10.33, 3.697, 15.037], [8.439, 9.717, 23.761], [9.783, 1.251, 23.204], [3.422, 1.187, 18.241], [8.795, 2.846, 25.439], [6.618, 8.885, 21.386], [1.731, 6.085, 22.827], [4.35, 1.737, 23.886], [2.647, 1.974, 20.059], [0.045, 8.07, 16.086], [8.072, 1.375, 24.32], [0.755, 1.617, 18.925], [10.129, 9.719, 22.525], [8.196, 4.502, 24.534], [6.738, 2.567, 20.71], [3.773, 0.855, 21.376], [6.019, 10.196, 18.928], [2.354, 8.118, 23.617], [1.349, 10.049, 23.365], [7.685, 4.216, 19.704], [5.939, 6.883, 15.944], [4.611, 9.074, 12.898], [9.266, 2.135, 15.69], [7.088, 0.382, 20.526], [8.811, 1.495, 12.02], [7.195, 7.751, 19.045], [0.882, 1.255, 12.018], [3.97, 1.643, 14.922], [8.106, 9.572, 13.513], [0.919, 8.429, 12.764], [6.072, 0.342, 13.792], [0.123, 3.683, 17.358], [7.98, 7.314, 16.235], [1.382, 2.134, 15.512], [0.384, 10.056, 14.426], [2.928, 2.675, 16.727], [3.782, 0.635, 12.279], [5.119, 7.58, 14.336], [5.854, 8.766, 16.754], [2.049, 0.964, 13.754], [4.071, 9.481, 18.011], [2.162, 6.746, 16.156], [6.013, 5.498, 12.126], [8.333, 0.54, 18.465], [9.473, 3.369, 20.299]]}, "notes_on_the_results": {"known_limit": "Where our DFT code holds a lanthanide's 4f shell in the core, it uses pslibrary's PAW files with an added f projector. That projector was set by agreement with VASP, so a repeat in VASP isn't wholly independent. "}, "run_times": ["melt and quench of 2 cells with the learned potential PET-MAD, 64 runs (168 atoms): 2,068 to 5,717 s each on 4 vCPUs (AMD EPYC, Intel Xeon).", "r²SCAN relaxation in our DFT code, 128 runs (168 atoms): 324 to 1,745 s each on 16 vCPUs (AMD EPYC, Intel Xeon).", "HSE06 single point in our DFT code, 4 runs (168 atoms): 558 to 1,203 s each on 16 vCPUs (AMD EPYC, Intel Xeon)."]}